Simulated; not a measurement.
{"formula": "NaSn2(PO4)3", "space_group": "R-3", "property": "electric field gradients and quadrupole couplings", "method": {"name": "r²SCAN", "program": "dft", "known_error": "In our tests on 74 crystals, 83 quadrupole couplings of various elements lay typically 10% from the measured ones, and within 25% four times in five, though small ones can be far off."}, "notes": ["The gradients are for atoms at rest. Vzz is the tensor's principal value of largest size. A coupling is the size of eQVzz/h, for the isotope's tabulated quadrupole moment Q (Stone, IAEA, INDC(NDS)-0833, 2021). A site's number counts its element's sites in the structure's order.", "Spin–orbit coupling is left out, which can move the gradients at and beside Sn. In our tests it moved some heavy elements' by next to nothing, and Bi's in Bi₂Se₃ by over half.", "The remaining notes are on the crystal's structure and ground state.", "The gap in r²SCAN is typically 20 to 30% too narrow, by our tests."], "structure": {"cell": {"a": 8.577, "c": 22.447}, "sites": [["Na", "3a", 0, 0, 0], ["Na", "3b", 0, 0, 0.5], ["Sn", "6c", 0, 0, 0.1451], ["Sn", "6c", 0, 0, 0.3531], ["P", "18f", 0.0011, 0.2928, 0.7498], ["O", "18f", 0.0037, 0.8032, 0.1925], ["O", "18f", 0.0131, 0.1872, 0.0862], ["O", "18f", 0.0488, 0.2179, 0.6953], ["O", "18f", 0.0569, 0.2049, 0.4113]], "relaxed_in": "r²SCAN", "starting_structure": "a calculated one from the Materials Project"}, "values": {"sites": {"Na1": {"Vzz_1e21_V_per_m2": -0.92, "asymmetry": 0.0, "Vzz_axis": "along c", "isotope": "23Na", "quadrupole_coupling_size_MHz": 2.3, "highest_NQR_line_MHz": 1.15}, "Na2": {"Vzz_1e21_V_per_m2": -0.93, "asymmetry": 0.0, "Vzz_axis": "along c", "isotope": "23Na", "quadrupole_coupling_size_MHz": 2.34, "highest_NQR_line_MHz": 1.17}, "Sn1": {"Vzz_1e21_V_per_m2": -0.91, "asymmetry": 0.0}, "Sn2": {"Vzz_1e21_V_per_m2": -0.72, "asymmetry": 0.0}, "P": {"Vzz_1e21_V_per_m2": 0.58, "asymmetry": 0.23}, "O1": {"Vzz_1e21_V_per_m2": 12.4, "asymmetry": 0.2, "isotope": "17O", "quadrupole_coupling_size_MHz": 7.69, "highest_NQR_line_MHz": 2.29}, "O2": {"Vzz_1e21_V_per_m2": 11.1, "asymmetry": 0.47, "isotope": "17O", "quadrupole_coupling_size_MHz": 6.9, "highest_NQR_line_MHz": 1.99}, "O3": {"Vzz_1e21_V_per_m2": 12.0, "asymmetry": 0.19, "isotope": "17O", "quadrupole_coupling_size_MHz": 7.4, "highest_NQR_line_MHz": 2.2}, "O4": {"Vzz_1e21_V_per_m2": 11.2, "asymmetry": 0.41, "isotope": "17O", "quadrupole_coupling_size_MHz": 6.91, "highest_NQR_line_MHz": 2.01}}}, "ground_state": {"method": "r²SCAN", "program": "dft", "energy_above_hull_meV_per_atom": 0, "magnetic_order": "none"}, "run_times": {"this_property": ["r²SCAN single point with electric field gradients (36 atoms, 98 k-points): 11 s on 16 vCPUs (AMD EPYC)."]}}